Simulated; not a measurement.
{"formula": "VPtGa", "space_group": "Cmmm", "property": "optical response and colour of a metal", "method": {"name": "r²SCAN", "program": "dft", "known_error": "In our tests on 21 metals, its reflectance near 633 nm missed the measured one by 4 percentage points in the median, but by 19 to 28 in copper, TiN and AuAl₂, and in an earlier test by 38 in VN."}, "notes": ["The spectrum is that of independent particles, without local fields or spin–orbit coupling. The free electrons' damping isn't calculated, but taken as 0.1 eV. The transitions between bands are smeared by 0.1 eV, and their lifetimes, which would smooth peaks and dips, are left out.", "A reflectance is a flat surface's at normal incidence, and the colour is that of its mirror reflection in daylight. They and ε are means over polarisations. The film is free-standing and has that mean ε, and the sunlight is AM1.5G. The sphere is far smaller than the wavelength, and a value for a range is a mean over photon energy.", "These are the figures of the magnetic order that is given, and can change much with that order. The plasma energy and colour can be far off if the moments are false.", "The lowest plasmon is taken as the first energy at which ε₁ rises through zero with an ε₂ under 2, or under 5 if that zero is sharp. The strongest peak of energy loss can lie far higher. Over 8 eV ε₁ often grazes zero, so the plasmon can be many eV wide, and another zero could have counted. Its energy hasn't been tested against measurement.", "The remaining notes are on the crystal's structure and ground state.", "r²SCAN can give a metal moments that are too large, or that the real one lacks, and can choose the wrong order.", "r²SCAN's large moments on V made several metals' volumes over 5% too large in our tests."], "caution": "The crystal's structure or ground state is in some doubt; see the notes after the results.", "structure": {"cell": {"a": 3.981, "b": 12.558, "c": 3.471}, "sites": [["V", "2a", 0, 0, 0], ["V", "2c", 0.5, 0, 0.5], ["Pt", "4i", 0, 0.3326, 0], ["Ga", "4j", 0, 0.161, 0.5]], "relaxed_in": "r²SCAN", "starting_structure": "a calculated one from the Alexandria database"}, "values": {"unscreened_plasma_energy_of_free_electrons_eV": 4.68, "least_unscreened_plasma_energy_over_polarisations_eV": 3.18, "polarisation_of_plasmon_and_onset": "along c", "lowest_plasmon_eV": 17.72, "interband_onset_eV": null, "reflectance_percent": {"450 nm": 50, "550 nm": 51, "633 nm": 49, "650 nm": 49}, "permittivity_at_633_nm": {"ε1": 6.0, "ε2": 19}, "interband_ε2": {"0.5 eV": 41, "0.75 eV": 23, "1 eV": 23, "1.25 eV": 26, "1.5 eV": 23, "2 eV": 20, "3 eV": 18, "5 eV": 9.6}, "colour_CIELAB": {"L*": 76, "a*": -1, "b*": 0, "C*": 1}, "sunlight_absorbed_by_an_opaque_piece_percent": 45, "daylight_through_a_10_nm_film_percent": 22, "width_of_hyperbolic_range_eV": 0.0, "absorption_of_a_small_sphere_in_water_um2_per_um3": {"400 to 700 nm": 12, "700 to 1350 nm": 5.4}, "mean_interband_ε2_from_800_to_2500_nm": 25}, "ground_state": {"method": "r²SCAN", "program": "dft", "energy_above_hull_meV_per_atom": 60, "magnetic_order": "ferrimagnetic"}, "notes_on_the_results": {"notes": ["The free electrons' plasma energy is 4.68 eV (5.1 along a, 3.2 along b and 5.4 along c). The plasmon is given for light polarised along c, where the crystal conducts best. That polarisation's ε₁ first rises through zero at 1.67 eV, but with an ε₂ of 18 that is too damped to count as a plasmon. The lowest zero that is sharp, or has little loss, is the plasmon at 17.72 eV.", "For light polarised along c, the ε₂ of the transitions between bands is already over 1 at 0.3 eV, the lowest energy that is looked at, so no onset is given. A clear window, in which it stays under 1 just above the plasmon, is looked for only where the plasmon lies under 5 eV.", "At 633 nm, depending on the polarisation, it reflects 47% along a, 50% along b and 50% along c, a contrast of 3 points.", "The absorption of a small sphere of it in water has no strong, clear peak between 0.5 and 5 eV, but rises to 48 μm² per μm³ by 5 eV. The sphere's plasmon needs ε₁ near −3.5 and a small ε₂.", "From 2.75 eV to 5.06 eV, ε₁ is negative for one polarisation and positive for another, and that is the widest of several such stretches. But to count as hyperbolic it has to be larger in size than ε₂ in both, and no such range is 0.05 eV wide. Within that stretch it comes nearest at 3.16 eV, where ε is 0.80 + 18i along a, 3.1 + 14i along b and −2.9 + 17i along c.", "The remaining notes are on the crystal's structure and ground state.", "The crystal's relaxation moved far from the starting structure.", "The crystal's relaxation began in space group C2/m with 6 atoms in the primitive cell, and ended within 0.03 Å of the higher symmetry of space group Cmmm.", "The crystal lies 60 meV per atom above another structure of this formula, one built by analogy with a form of MnPtGa, in space group P6_3/mmc."]}, "run_times": {"this_property": ["r²SCAN single point with independent-particle optics (6 atoms, 1,080 k-points, 540-point k-mesh for the optics, 94 bands, k·p interpolation between the k-points, spin-polarised): 91 s on 16 vCPUs (Intel Xeon)."]}}